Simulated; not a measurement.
{"title": "an adsorbed NiF taking F from the terrace, and leaving as NiF₂, on NiAl(110) with 1 F on the cell's terrace", "sort": "a metal adatom's uptake of a ligand, and its desorption", "process": "chemical etching, by neutral molecules or atoms in a vacuum, with no ions, light or solvent", "equation": "*NiF + *F → NiF₂(g)", "notation": "A star marks an atom or group that is bound to the metal, and (g) one molecule in the gas. The adatom is written with every ligand that touches it, whether or not that also touches the terrace.", "surface": "NiAl(110), with one Ni adatom as *NiF, and 1 further F on the terrace in each cell (1.1 per nm²). A learned potential relaxed 240 arrangements, and DFT 3 of the lowest that have just those ligands on the adatom, a further F near it and a whole terrace. The lowest that kept those ligands and the terrace in DFT is used, and another form may be lower.", "series": [{"series": "A metal's adatom takes a ligand from the terrace and desorbs (the element that it takes: F; the atoms of that element that it already has: 1; its other ligands, which are O atoms: 0; the atoms of that element on the cell's terrace: 1)", "what_changes": "the metal and its face", "here": "Ni on NiAl(110)"}, {"series": "A metal's adatom takes a ligand from the terrace and desorbs (the metal and its face: Ni on NiAl(110); the atoms of that element that it already has: 1; its other ligands, which are O atoms: 0; the atoms of that element on the cell's terrace: 1)", "what_changes": "the element that it takes", "here": "F"}, {"series": "A metal's adatom takes a ligand from the terrace and desorbs (the metal and its face: Ni on NiAl(110); the element that it takes: F; its other ligands, which are O atoms: 0; the atoms of that element on the cell's terrace: 1)", "what_changes": "the atoms of that element that it already has", "here": 1}, {"series": "A metal's adatom takes a ligand from the terrace and desorbs (the metal and its face: Ni on NiAl(110); the element that it takes: F; the atoms of that element that it already has: 1; its other ligands, which are O atoms: 0)", "what_changes": "the atoms of that element on the cell's terrace", "here": 1}], "method": {"slab": "The slab was cut from the bulk crystal, with 4 atomic layers. The lowest 2 are held at the bulk's places. For this record DFT relaxed all but the 32 held atoms of the slab's 67 (Al₃₂Ni₃₃F₂), in a periodic cell of 11.43 by 9.90 Å at 125° (0.92 nm²) that is 20 Å high.", "dft": "Plane-wave PAW DFT, with a cutoff of 570 eV (around which the plane waves fade out), a 3×3 mesh of k-points centred on Γ, Gaussian smearing of 0.2 eV and a dipole correction. Each gas is one molecule in a box, at the same cutoff. Structures were converged on r²SCAN+rVV10's own forces, to 0.03 eV/Å unless a doubt says otherwise, by our optimiser, in which a learned potential only chooses the next point. Each energy is then a single point with a search for lower electronic states, magnetic ones included. The values in rev-vdW-DF2 and RPBE are such single points on r²SCAN+rVV10's structures, and not those methods' own minima or saddles. RPBE has no dispersion term, so can put a state that dispersion binds, as it does a large adsorbed molecule, far too high.", "search": "Paths were searched with the potential PET-MAD (PET-MAD-S 1.6, learned from r²SCAN without spin), with D3(BJ) added. From 2 choices of reacting atoms it relaxed 95 poses with the bonds half made, tried to climb from 2 of them to saddles, and drove the bonds from 10 other starts, and found 10 paths, repeats included. The choices were of these sorts: with F pulled along the terrace; with F pulled off the terrace. 3 of the lowest paths were then tried in DFT. The record gives the lowest, preferring those without side reactions. Each saddle has a negative curvature in DFT, and was followed down on both sides. A lower path, or another reaction altogether, may exist. Beside those counts, a second search from 22 new starts, with another learned potential, offered DFT one further path.", "zero_point_terms": "They are harmonic, from the vibrations of 7 atoms at and around the reacting bonds, with all the others held.", "warnings": "The optimiser's points go through the program's interface for dynamics, which can warn of a trajectory's energy whenever the search jumps to an unrelated structure. A real change of electronic state at a given structure shows against its single point, and is then listed as a doubt."}, "known_errors": ["This sort of step hasn't been checked against measurements. In a related check of 14 measured bonds of H, O, Cl and I atoms to metals, r²SCAN+rVV10 overbound by a mean 12% (28% in the four with a halogen), where RPBE erred by 5%.", "In 25 such steps whose site and path were searched again, from other seeds and harder, the barrier moved by a mean 0.09 eV (16%). It fell by 0.1 to 0.2 eV in four, and rose by 0.1 to 0.5 eV in six. ", "Energies are electronic ones, extrapolated to no smearing, with no zero-point, thermal or entropy terms and no spin–orbit coupling. They hold for this slab and coverage, and the slab's size wasn't varied for this case.", "The adatom stands for one that a step edge, an ion or earlier etching has supplied, and the cost of making it isn't included. Real metals often etch through a thicker reacted layer, or as dimers and trimers, which weren't calculated."], "doubts": ["The leaving molecule has an open shell, for which semilocal DFT without spin–orbit coupling is less sure. That bears only on the energies to the gas."], "reacting_bonds": {"mechanism_searched": "The adatom binds one more F, which may also stay bound to the terrace. The path ends at the adsorbed NiF₂, if that has a minimum, and the desorption is then given only as an energy.", "bonds_to_form": ["Ni65–F67"], "bonds_free_to_break_or_stay": ["Al61–F67"]}, "outcome": "One saddle was found on the path. The step's largest rise is from the path's end to the products apart. The barrier's saddle is that of a move before the uptake, with the new bond's atoms still 2.8 Å apart. At the path's end the new ligand is on 1 terrace atom.", "values": [{"quantity": "barrier", "definition": "The energy of the saddle less that of the surface before the step.", "eV": {"r²SCAN+rVV10": 0.01, "rev-vdW-DF2": 0.2, "RPBE": 0.14}, "agreement": "The slab's 2 methods with dispersion span 0.19 eV.", "zero_point_term_to_add_eV": {"r²SCAN+rVV10": -0.01}}, {"quantity": "reverse barrier", "definition": "The energy of the saddle less that of the path's end.", "eV": {"r²SCAN+rVV10": 0.11, "rev-vdW-DF2": 0.03, "RPBE": 0.02}, "agreement": "The slab's 2 methods with dispersion span 0.08 eV, or 73% of r²SCAN+rVV10's value.", "zero_point_term_to_add_eV": {"r²SCAN+rVV10": -0.01}}, {"quantity": "largest rise", "definition": "Each method's own largest rise from one state to a later one, between the reactants and the products, among the states that it calculated. In r²SCAN+rVV10 it's from the path's end to the products apart.", "eV": {"r²SCAN+rVV10": 3.41, "rev-vdW-DF2": 3.64, "RPBE": 2.71}, "agreement": "The slab's 2 methods with dispersion span 0.23 eV, or 7% of r²SCAN+rVV10's value.", "zero_point_term_to_add_eV": {"r²SCAN+rVV10": -0.02}}, {"quantity": "reaction energy", "definition": "The energy of the products apart less that of the surface before the step. It's negative where the step releases energy. The surface after was relaxed from this path's end, and may not be in its lowest form.", "eV": {"r²SCAN+rVV10": 3.31, "rev-vdW-DF2": 3.64, "RPBE": 2.71}, "agreement": "The slab's 2 methods with dispersion agree on the sign, and span 0.33 eV, or 10% of r²SCAN+rVV10's value. RPBE, without dispersion, has the same sign as r²SCAN+rVV10.", "zero_point_term_to_add_eV": {"r²SCAN+rVV10": -0.02}}, {"quantity": "reaction energy before anything leaves", "definition": "The energy of the path's end less that of the surface before the step. The path's end may not be the adsorbed product's lowest form.", "eV": {"r²SCAN+rVV10": -0.1, "rev-vdW-DF2": 0.17, "RPBE": 0.12}, "agreement": "The slab's 2 methods with dispersion disagree on the sign, and span 0.27 eV. RPBE, without dispersion, has the opposite sign to r²SCAN+rVV10.", "zero_point_term_to_add_eV": {"r²SCAN+rVV10": 0.0}}, {"quantity": "desorption energy of what leaves", "definition": "The energy of the products apart less that of the path's end. It includes the surface's relaxation afterwards, and no barrier to it was searched for. The path's end may not be the adsorbed product's lowest form.", "eV": {"r²SCAN+rVV10": 3.41, "rev-vdW-DF2": 3.47, "RPBE": 2.59}, "agreement": "The slab's 2 methods with dispersion agree on the sign, and span 0.06 eV, or 2% of r²SCAN+rVV10's value. RPBE, without dispersion, has the same sign as r²SCAN+rVV10.", "zero_point_term_to_add_eV": {"r²SCAN+rVV10": -0.02}}, {"quantity": "reaction energy to the lowest adsorbed product found", "definition": "The energy of the lowest adsorbed product of a separate search, to which no path was calculated, less that of the surface before the step. In it the adatom is on 4 terrace atoms, and has F at 1.92 Å (on 1 terrace atom) and F at 1.92 Å (on 1 terrace atom).", "eV": {"r²SCAN+rVV10": -0.4, "rev-vdW-DF2": -0.08, "RPBE": -0.07}, "agreement": "The slab's 2 methods with dispersion agree on the sign, and span 0.32 eV, or 80% of r²SCAN+rVV10's value. RPBE, without dispersion, has the same sign as r²SCAN+rVV10."}, {"quantity": "desorption energy from the lowest adsorbed product found", "definition": "The energy of the products apart less that of this adsorbed product. No barrier to it was searched for.", "eV": {"r²SCAN+rVV10": 3.72, "rev-vdW-DF2": 3.71, "RPBE": 2.78}, "agreement": "The slab's 2 methods with dispersion agree on the sign, and span 0.01 eV, or 0% of r²SCAN+rVV10's value. RPBE, without dispersion, has the same sign as r²SCAN+rVV10."}], "rate_constants": {"about": "log₁₀ of rates in s⁻¹ over one saddle at one site, by harmonic transition-state theory. Each takes its method's energies, and r²SCAN+rVV10's quantum vibrations of the atoms that the zero-point terms cover, with those under 50 cm⁻¹ raised to that. The spread is that of the methods with dispersion. It isn't the whole error, since tunnelling, other paths, anharmonic motion and the other atoms' entropy are left out. None is given where a barrier is too low for the theory, or from a molecule that the method binds by under 3kT. They haven't been checked against measurements, and aren't rates of growth or etching.", "tables": [{"of": "From the surface before the step over the saddle. The products lie above this saddle, so the whole step can be far slower.", "rates": [{"celsius": 25, "log10_per_second": {"r²SCAN+rVV10": null, "rev-vdW-DF2": 9.1, "RPBE": 10.0}}, {"celsius": 250, "log10_per_second": {"r²SCAN+rVV10": null, "rev-vdW-DF2": 10.5, "RPBE": 11.1}}, {"celsius": 600, "log10_per_second": {"r²SCAN+rVV10": null, "rev-vdW-DF2": 11.3, "RPBE": 11.6}}]}, {"of": "Backwards from the path's end over the saddle.", "rates": [{"celsius": 25, "log10_per_second": {"r²SCAN+rVV10": 11.1, "rev-vdW-DF2": null, "RPBE": null}}, {"celsius": 250, "log10_per_second": {"r²SCAN+rVV10": 11.9, "rev-vdW-DF2": null, "RPBE": null}}, {"celsius": 600, "log10_per_second": {"r²SCAN+rVV10": 12.3, "rev-vdW-DF2": null, "RPBE": null}}]}]}, "notes": ["In rev-vdW-DF2 the atoms' moments differ much from r²SCAN+rVV10's in the surface before the step."], "states": {"about": "All of these are r²SCAN+rVV10's, unless a key names another method. An atom's number is its place in the cell, and a bonded neighbour is any atom within about 1.3 times the sum of the covalent radii, which at a saddle can be a mere contact. Energies count from the surface before the step, with any arriving gas far away. An imaginary wavenumber is from DFT's curvature along a direction that the optimiser's model gave, so its size is a lower limit. Atoms' moments are Hirshfeld's. Where a molecule has no bound empty level, its LUMO is a state of its box. A d band's centre is taken from 10 eV below the Fermi level to 5 eV above. The dipole is the whole cell's, and is positive where its positive end is on top.", "in_order": [{"state": "the surface before the step", "is": "a minimum", "energy_eV": 0.0, "lengths_Å": {"Ni65–F67": 3.4, "Al61–F67": 1.68}, "bonded_neighbours_Å": {"Al61": "F67 1.68, Ni55 2.51, Ni56 2.54, Ni53 2.54, Ni50 2.55, Ni34 2.74, Ni40 2.75, Al63 2.90, Al59 2.90, Al48 3.15, Al45 3.15", "Ni65": "F66 2.04, Ni55 2.31, Ni49 2.34, Al63 2.38, Al62 2.61", "F67": "Al61 1.68"}, "bader_charges_e": {"Al61": 2.01, "Ni65": -0.17, "F67": -0.9}, "moments_muB": {"cell": 1.26, "Al61": 0.0, "Ni65": 0.91, "F67": 0.0}, "work_function_eV": 5.22, "d_band_centres_from_the_fermi_level_eV": {"Ni65": -1.76}, "dipole_e_Å": -0.1}, {"state": "the path's start", "is": "a minimum", "energy_eV": 0.0, "lengths_Å": {"Ni65–F67": 3.42, "Al61–F67": 1.68}}, {"state": "the saddle", "is": "a saddle", "energy_eV": 0.01, "lengths_Å": {"Ni65–F67": 2.84, "Al61–F67": 1.7}, "angles_deg": {"Al61–F67–Ni65": 94}, "imaginary_wavenumber_per_cm": 56, "bonded_neighbours_Å": {"Al61": "F67 1.70, Ni55 2.53, Ni56 2.54, Ni50 2.54, Ni53 2.55, Ni34 2.77, Ni40 2.80, Al59 2.90, Al63 2.91", "Ni65": "F66 1.96, Ni55 2.30, Ni49 2.54, Al63 2.51, Al62 2.65", "F67": "Al61 1.70"}, "bader_charges_e": {"Al61": 1.99, "Ni65": 0.11, "F67": -0.9}, "moments_muB": {"cell": 1.16, "Al61": 0.0, "Ni65": 1.03, "F67": 0.0}, "work_function_eV": 5.08, "dipole_e_Å": -0.03}, {"state": "the path's end", "is": "a minimum", "energy_eV": -0.1, "lengths_Å": {"Ni65–F67": 2.04, "Al61–F67": 1.79}, "bonded_neighbours_Å": {"Al61": "F67 1.79, Ni50 2.52, Ni53 2.53, Ni56 2.56, Ni55 2.56, Ni34 2.74, Ni40 2.82, Al63 2.87, Al59 2.90, Al45 3.17", "Ni65": "F66 2.02, F67 2.04, Ni55 2.28, Al63 2.49, Al62 2.89", "F67": "Al61 1.79, Ni65 2.04"}, "bader_charges_e": {"Al61": 1.88, "Ni65": 0.3, "F67": -0.87}, "moments_muB": {"cell": 1.25, "Al61": 0.0, "Ni65": 1.0, "F67": 0.03}, "work_function_eV": 4.89, "dipole_e_Å": 0.07, "other_bonds_since_the_reactants": "Ni49–Ni65 parted"}, {"state": "the surface after the step", "is": "a minimum", "bonded_neighbours_Å": {"Al61": "Ni50 2.48, Ni55 2.48, Ni53 2.48, Ni56 2.48, Ni34 2.56, Ni40 2.56, Al59 2.86, Al63 2.86, Al48 2.91, Al45 2.91"}, "bader_charges_e": {"Al61": 1.51}, "work_function_eV": 4.87, "dipole_e_Å": 0.08}, {"state": "the leaving gas", "is": "a molecule of NiF₂", "lengths_Å": {"Ni65–F67": 1.7}, "bonded_neighbours_Å": {"Ni65": "F66 1.70, F67 1.70", "F67": "Ni65 1.70"}, "bader_charges_e": {"Ni65": 1.26, "F67": -0.63}, "moments_muB": {"molecule": 2.0, "Ni65": 1.64, "F66": 0.18, "F67": 0.18}, "homo_lumo_gap_eV": {"r²SCAN+rVV10": 2.19}}]}, "structures": {"about": "Positions in Å of the reacting groups and the atoms that hold them, with the vacuum along +z. The minima and saddles are r²SCAN+rVV10's. The slab is periodic in its plane, so two bonded atoms may be printed a cell apart.", "the path's start": "Ni49 2.96 4.01 11.93; Ni55 -0.09 4.00 11.88; Al61 -1.43 6.05 12.42; Al62 1.43 1.95 12.40; Al63 1.46 6.09 12.16; Ni65 1.39 4.24 13.65; F66 1.41 2.26 14.14; F67 -1.43 6.11 14.10", "the saddle": "Ni49 2.89 4.05 11.94; Ni55 -0.06 4.01 11.83; Al61 -1.42 6.05 12.46; Al62 1.44 1.98 12.39; Al63 1.47 6.07 12.12; Ni65 1.14 4.22 13.78; F66 1.51 2.33 14.15; F67 -1.14 5.87 14.14", "the path's end": "Ni49 2.85 4.05 11.94; Ni55 -0.03 3.95 11.77; Al61 -1.38 6.02 12.45; Al62 1.43 2.00 12.45; Al63 1.47 6.07 12.12; Ni65 0.76 4.44 13.85; F66 1.38 2.54 14.15; F67 -0.81 5.71 14.12"}, "run_times": ["search for an adatom's site with the learned potential PET-MAD and D3(BJ), 2 runs (67 atoms): 365 to 370 s each on 16 vCPUs (Intel Xeon).", "r²SCAN+rVV10 relaxation, with the learned potential PET-MAD choosing the steps, 9 runs (64 to 67 atoms): 72 to 1,249 s each on 16 vCPUs (AMD EPYC, Intel Xeon).", "r²SCAN+rVV10 single point, with a search for lower electronic states, 12 runs (64 to 67 atoms): 442 to 1,464 s each on 16 vCPUs (AMD EPYC, AMD EPYC 9755, Intel Xeon).", "r²SCAN+rVV10 relaxations of a molecule in the DFT code, from several shapes and spins (3 atoms): 1,882 s on 8 vCPUs (Intel Xeon).", "search for the step's paths with the learned potential PET-MAD and D3(BJ) (67 atoms): 682 s on 16 vCPUs (AMD EPYC).", "starts for a second search with the learned potential PET-MAD and D3(BJ) (67 atoms): 241 s on 8 vCPUs (AMD EPYC).", "searches for saddles and their ends with a learned potential, and not DFT (67 atoms): 7 s on one shared H100.", "single points on a second search's paths with the learned potential PET-MAD and D3(BJ) (67 atoms): 90 s on 4 vCPUs (AMD EPYC).", "r²SCAN+rVV10 search for saddles and their ends in the DFT code, with the learned potential PET-MAD choosing the steps (67 atoms): 10,145 s on 16 vCPUs (Intel Xeon).", "r²SCAN+rVV10 relaxation of a molecule in the DFT code, with the learned potential PET-MAD choosing the steps, 2 runs (3 atoms): 85 to 292 s each on 8 vCPUs (AMD EPYC, Intel Xeon).", "r²SCAN+rVV10 single point of a molecule in the DFT code, with a search for lower electronic states, 2 runs (3 atoms): 45 to 78 s each on 8 vCPUs (AMD EPYC).", "rev-vdW-DF2 single point of a molecule in the DFT code, with a search for lower electronic states (3 atoms): 38 s on 8 vCPUs (AMD EPYC 9755).", "RPBE single point of a molecule in the DFT code, with a search for lower electronic states (3 atoms): 21 s on 8 vCPUs (AMD EPYC 9755).", "rev-vdW-DF2 single point, with a search for lower electronic states, 2 runs (67 atoms): 119 to 599 s each on 16 vCPUs (AMD EPYC, AMD EPYC 9755).", "RPBE single point, with a search for lower electronic states, 2 runs (67 atoms): 177 to 368 s each on 16 vCPUs (Intel Xeon).", "rev-vdW-DF2 single points on 3 structures in the DFT code, with a search for lower electronic states (67 atoms): 908 s on 16 vCPUs (AMD EPYC 9755).", "RPBE single points on 3 structures in the DFT code, with a search for lower electronic states (67 atoms): 824 s on 16 vCPUs (AMD EPYC 9755).", "r²SCAN+rVV10 force constants by finite differences in the DFT code, 4 runs (64 to 67 atoms): 490 to 2,831 s each on 16 vCPUs (AMD EPYC, Intel Xeon, Intel Xeon 6975P-C).", "r²SCAN+rVV10 force constants by finite differences in the DFT code (3 atoms): 334 s on 8 vCPUs (AMD EPYC 9755)."]}